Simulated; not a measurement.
{"formula": "Rb2PuO2F4", "space_group": "C2/m", "property": "effective masses", "method": {"name": "r²SCAN without spin–orbit coupling or phonons, as the bare bands' conductivity masses, averaged over each edge's carriers at 300 K", "program": "The DFT code and BoltzTraP2 26.3.1"}, "notes": ["A carrier's mass is the harmonic mean over directions.", "The distance to the next band is the least at one k-point, among the states within 0.1 eV of the edge.", "A density-of-states mass is that of one band with both spins which would hold as many carriers.", "The moments are held in their order, which a real crystal may have lost at 300 K. Another order, even of nearly the same energy, can halve or double a heavy mass.", "Values are capped at 50 mₑ. A heavier mass is only rough, and the interpolation's noise can make it far too light.", "In reality an actinide's 5f bands are much changed by spin–orbit coupling and by correlation, which are left out, so the figures for any edge that is made of them are only a rough guide.", "Coordinates of k are in the reciprocal axes of the conventional cell.", "The remaining notes are on the crystal's structure and ground state.", "A partly filled 5f shell has several states in r²SCAN, and a calculation can end in one that is up to 0.1 eV per atom above the lowest, with another gap and another ranking of the magnetic orders.", "r²SCAN puts the filled 5f levels of plutonium too high and the empty ones too low, so the real gap may be much wider than r²SCAN's, as it was by 1.5 to 2 eV in our tests of three dioxides.", "r²SCAN can choose the wrong magnetic order, or give one to a crystal that really has none."], "caution": "Some of these results are doubtful; see the notes after them.", "values": {"electron_mass_mₑ": "over 50", "electron_masses_by_direction_mₑ": {"along b": 22, "along c": "over 50", "normal to the bc plane": "over 50"}, "electron_density_of_states_mass_mₑ": 21, "effective_density_of_conduction_states_at_300_K_per_cm3": 2.4e+21, "conduction_bottom_at": "zone-boundary point k = (0.5, 0.5, 0)", "distance_to_the_next_conduction_band_of_its_spin_eV": 0.25, "distance_to_the_conduction_bottom_of_the_other_spin_eV": 0.36, "hole_mass_mₑ": "over 50", "hole_masses_by_direction_mₑ": {"along b": 29, "along c": "over 50", "normal to the bc plane": "over 50"}, "hole_density_of_states_mass_mₑ": 21, "effective_density_of_valence_states_at_300_K_per_cm3": 2.4e+21, "valence_top_at": "zone-boundary point k = (1, 0, 0.5)", "distance_to_the_next_valence_band_of_its_spin_eV": 0.31, "distance_to_the_valence_top_of_the_other_spin_eV": 0.89}, "structure": {"cell": {"a": 10.528, "b": 6.467, "c": 4.708, "beta": 88.86}, "sites": [["Rb", "4i", 0.3403, 0, 0.298], ["Pu", "2a", 0, 0, 0], ["O", "4i", 0.1304, 0, 0.7576], ["F", "8j", 0.0976, 0.2531, 0.2193]], "relaxed_in": "r²SCAN", "starting_structure": "a calculated one, made by putting other elements into a structure from the Materials Project or the Crystallography Open Database and relaxing it with the learned potential PET-OMat"}, "ground_state": {"method": "r²SCAN", "program": "dft", "energy_above_hull_meV_per_atom": 0, "magnetic_order": "ferromagnetic", "kind_of_order_is_decided_in_this_method": false}, "notes_on_the_results": {"notes": ["Electrons, whose edge lies at the zone-boundary point k = (0.5, 0.5, 0): 22.0 mₑ along b, 250 along c and 9300 normal to the bc plane, with a harmonic mean of 60. Their density-of-states mass, that of one band with both spins which would hold as many carriers as all their valleys do, is 20.9 mₑ. At the edge's own wavevector, the next band of its spin lies 0.40 eV higher. Among the states within 0.1 eV of the edge, that vertical distance falls to about 0.25 eV. The other spin's edge lies about 0.36 eV higher.", "Holes, whose edge lies at the zone-boundary point k = (1, 0, 0.5): 28.6 mₑ along b, 230 along c and 3700 normal to the bc plane, with a harmonic mean of 76. Their density-of-states mass, that of one band with both spins which would hold as many carriers as all their valleys do, is 20.9 mₑ. At the edge's own wavevector, the next band of its spin lies 0.37 eV lower. Among the states within 0.1 eV of the edge, that vertical distance falls to about 0.31 eV. The other spin's edge lies about 0.89 eV lower.", "The gap of these bands, 1.64 eV, is well under HSE06's, 3.95, so their edges may be other states than the real ones, or have other shapes.", "The remaining notes are on the crystal's structure and ground state.", "The ground state's moments on plutonium are the spins alone, without the orbital moments that spin–orbit coupling brings. The real moments on plutonium, and their order, may be quite different, or they may vanish.", "The magnetic order is undecided, since the lowest states are too close to rank with confidence."], "on_the_method": {"known_error": "We have no test on magnets or on bands as narrow as its electrons' and holes', whose masses depend strongly on the functional, and whose real carriers often hop as small polarons."}}, "run_times": {"this_property": ["r²SCAN single point with band energies, 4 runs (9 atoms, 240 k-points, spin-polarised): from 20 s (bands at 95 k-points) to 48 s (bands at 320 k-points) on 16 vCPUs (Intel Xeon), summing to 2.2 min.", "BoltzTraP2, band interpolation and Boltzmann transport (9 atoms, 6 bands, 95 irreducible k-points): 6 s on 4 vCPUs (AMD EPYC).", "Together these used 36 vCPU-minutes."]}}